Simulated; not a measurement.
{"formula": "C18H20N2", "space_group": "P2_1/c", "property": "relaxed structure and formation energy", "method": {"name": "r²SCAN+rVV10", "program": "dft", "known_error": "On molecular and organic crystals with hydrogen in our tests, none with a Hubbard U, it put 14 formation energies 0.1 eV per atom below their measured enthalpies, and made volumes 5% too small, on average. Its competing phases and elements may have used any of our builds. Put on one zero, their energies agreed within 0.13 meV per atom in nine of ten, but about one magnetic run in fifty ended in another state."}, "notes": ["The hull is built from a list of measured and predicted phases of these elements, in the same method. Most of those were relaxed by a learned potential and then loosely by DFT, which in a few left the potential's cell as it was.", "The formation energy leaves out zero-point energy, which matters with so much hydrogen.", "The cohesive energy is relative to free atoms, and not to free molecules.", "An organic compound can lie far above the hull and still keep, since its bonds change only over high barriers.", "The groups are judged by their atoms' distances, and leave out bonds to metals.", "A label such as C1 counts that element's sites, in the structure's order.", "The formation energy is relative to graphite, H₂ molecules and N₂ molecules.", "Our list of phases has no other structure of this formula, so none was compared.", "In a crystal of molecules, the gap in r²SCAN+rVV10 was typically 35 to 45% narrower than by G₀W₀ in our tests."], "structure": {"cell": {"a": 5.337, "b": 13.96, "c": 9.527, "beta": 105.42}, "sites": [["C", "4e", 0.0043, 0.1133, 0.1165], ["C", "4e", 0.0771, 0.0399, 0.2334], ["C", "4e", 0.1175, 0.0378, 0.7664], ["C", "4e", 0.1127, 0.2448, 0.4981], ["C", "4e", 0.1363, 0.7436, 0.0967], ["C", "4e", 0.1816, 0.1847, 0.1038], ["C", "4e", 0.2433, 0.6147, 0.4809], ["C", "4e", 0.3134, 0.6858, 0.5862], ["C", "4e", 0.3781, 0.5185, 0.9456], ["H", "4e", 0.0466, 0.0899, 0.6802], ["H", "4e", 0.1621, 0.0758, 0.8704], ["H", "4e", 0.1909, 0.688, 0.1785], ["H", "4e", 0.2526, 0.191, 0.4869], ["H", "4e", 0.2266, 0.5306, 1.0022], ["H", "4e", 0.3001, 0.0072, 0.7549], ["H", "4e", 0.3741, 0.1829, 0.1783], ["H", "4e", 0.3853, 0.561, 0.4733], ["H", "4e", 0.4184, 0.5891, 0.9053], ["H", "4e", 0.5078, 0.6863, 0.6591], ["N", "4e", 0.2983, 0.0488, 0.3264]], "relaxed_in": "r²SCAN+rVV10", "before_relaxation": {"source": "a measured one from the Crystallography Open Database", "space_group": "P2_1/c", "cell": {"a": 5.471, "b": 14.133, "c": 9.794, "beta": 106.82}, "sites": [["C", "4e", 0.0082, 0.1134, 0.1202], ["C", "4e", 0.0812, 0.0402, 0.2358], ["C", "4e", 0.1098, 0.0376, 0.7667], ["C", "4e", 0.1167, 0.2475, 0.5042], ["C", "4e", 0.1285, 0.7454, 0.0902], ["C", "4e", 0.1839, 0.1828, 0.1086], ["C", "4e", 0.2361, 0.6158, 0.4766], ["C", "4e", 0.3039, 0.6861, 0.5806], ["C", "4e", 0.3789, 0.5182, 0.9465], ["H", "4e", 0.0362, 0.0829, 0.6902], ["H", "4e", 0.1519, 0.0701, 0.859], ["H", "4e", 0.1752, 0.6973, 0.1607], ["H", "4e", 0.2385, 0.2013, 0.4972], ["H", "4e", 0.2423, 0.5257, 0.9934], ["H", "4e", 0.2653, 0.0101, 0.7527], ["H", "4e", 0.3512, 0.1823, 0.173], ["H", "4e", 0.3576, 0.5689, 0.4715], ["H", "4e", 0.4115, 0.5806, 0.9095], ["H", "4e", 0.4711, 0.6871, 0.6451], ["N", "4e", 0.2983, 0.0497, 0.3287]]}}, "values": {"formation_energy_eV_per_atom": -0.027, "energy_above_hull_meV_per_atom": 158, "cohesive_energy_eV_per_atom": 4.9, "band_gap_eV": 3.4, "gap_is_direct": false, "least_direct_gap_eV": 3.47, "density_g_per_cm3": 1.28, "volume_Å3_per_atom": 8.55, "magnetic_order": "none", "covalent_groups_of_non_metals_per_formula_unit": {"C18H20N2": 1}, "dimensions_of_bonding": 0, "is_polar": false, "nearest_neighbours_Å": {"C–H": 1.08, "C–N": 1.28, "C–C": 1.39}, "neighbours": {"C1": "3 C (2 at 1.40 and 1 at 1.49 Å)", "C2": "1 N at 1.28 Å and 2 C at 1.49 and 1.50 Å", "C3": "3 H (2 at 1.09 and 1 at 1.10 Å) and 1 C at 1.50 Å", "C4, C5, C6, C7 and C8": "1 H at 1.08 Å and 2 C at 1.39 to 1.40 Å (C–C–C 120 to 121°)", "C9": "2 H at 1.10 Å (106° apart), 1 N at 1.45 Å and 1 C at 1.52 Å (N–C–C 110°)", "H1, H2, H3, H4, H5, H6, H7, H8, H9 and H10": "1 C at 1.08 to 1.10 Å", "N": "2 C at 1.28 and 1.45 Å (120° apart)"}, "lowest_mixture_of_other_formulas": [{"formula": "CH4", "space_group": "I-43m", "share_of_atoms": 0.438, "formation_energy_eV_per_atom": -0.258, "structure_is_from": "the Materials Project"}, {"formula": "C", "share_of_atoms": 0.362}, {"formula": "NH3", "space_group": "P2_13", "share_of_atoms": 0.2, "formation_energy_eV_per_atom": -0.365, "structure_is_from": "the Materials Project"}], "energy_above_that_mixture_meV_per_atom": 158}, "measured": ["Measured at 113 K: a = 5.471 Å, b = 14.133 Å, c = 9.794 Å and β = 106.82° (Benson et al., Acta Crystallographica E, 2006; COD 2208972). The relaxed volume is 5.6% smaller. In the measured cell, the relaxed fractional coordinates put every atom but H within 0.07 Å of its measured place, and every H within 0.22 Å. A measured place of H is often rough, above all where it was found with X-rays, which hardly see H and put it too near the atom that it is bonded to."], "notes_on_the_results": {"notes": ["DFT reaches this structure both by itself and after a learned potential has taken the relaxation's first steps. No distortion of lower symmetry was looked for, except any that an order of spins or orbitals brings, so the crystal may be unstable against one.", "Its volume ends 6% smaller than in the measured structure from which it began. The calculation leaves out thermal and zero-point expansion.", "The strongest bonds, judged by their lengths, form separate C₁₈H₂₀N₂ groups, and the shortest contact between those is H–H at 2.08 Å. Between atoms other than H it is C–N at 3.47 Å.", "No moments survive from a start with parallel spins.", "The band gap is indirect, from a point near k = (0.14, 0, −0.13) to a point near k = (0.46, 0, −0.29). The least direct gap lies at a point near k = (0.41, 0, −0.22). Here k is in the reciprocal axes of the conventional cell."]}, "run_times": {"relaxation_and_ground_state": ["The learned potential PET-MAD, first guess at the structure, which DFT may not use (80 atoms): 44 s on 4 vCPUs (Intel Xeon).", "r²SCAN+rVV10 single point, 2 runs (80 atoms, spin-polarised): 13 s (12 k-points) and 16 s (16 k-points) on 16 vCPUs (AMD EPYC).", "r²SCAN+rVV10 relaxation, 5 runs (80 atoms): from 14 s (16 k-points, 2 steps) to 32 s (12 k-points, 14 steps) on 16 vCPUs (AMD EPYC), summing to 1.8 min.", "r²SCAN+rVV10 single point with band energies, 3 runs (80 atoms, 16 k-points): from 17 s (bands at 28 k-points) to 46 s (bands at 93 k-points) on 16 vCPUs (AMD EPYC), summing to 85 s.", "Together these used 61 vCPU-minutes."]}}